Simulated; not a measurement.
{"formula": "K2NaCu2Cl6", "space_group": "C2/m", "property": "plasma frequency and Fermi velocity", "method": {"name": "r²SCAN+U+rVV10 (U = 3 eV on Cu)", "program": "The DFT code and BoltzTraP2 26.3.1", "known_error": "In our tests on 28 metals, its plasma frequencies missed the measured ones by 13% in the median and were mostly too high, most of all in the magnets Fe and FeSn, at 1.7 and 2.6 times the measured."}, "notes": ["BoltzTraP2 interpolated the bands from 553 irreducible k-points. The sums over the Fermi surface are at 300 K, without spin–orbit coupling. The plasma frequency is Drude's, unscreened. All electrons are taken to have one mean free path λ, which isn't calculated. Correlations that make electrons heavier are left out.", "These figures depend on the U, and this method can leave a real Mott insulator metallic.", "These are the figures of the magnetic order that is given, and can change much with that order.", "The remaining notes are on the crystal's structure and ground state.", "r²SCAN+U+rVV10 can choose the wrong magnetic order, or give one to a crystal that really has none."], "caution": "Some of these results are doubtful; see the notes after them.", "structure": {"cell": {"a": 12.481, "b": 6.951, "c": 7.424, "beta": 118.34}, "sites": [["K", "4i", 0.2236, 0, 0.7003], ["Na", "2a", 0, 0, 0], ["Cu", "4i", 0.4459, 0, 0.2808], ["Cl", "4i", 0.248, 0, 0.1363], ["Cl", "8j", 0.0623, 0.2503, 0.3172]], "relaxed_in": "r²SCAN+U+rVV10 (U = 3 eV on Cu)", "starting_structure": "a calculated one from the Alexandria database"}, "values": {"plasma_frequency_eV": 0.97, "rms_fermi_velocity_1e5_m_per_s": 1.47, "resistivity_times_mean_free_path_1e-16_ohm_m2": 79.0, "lowest_plasma_frequency_eV": 0.09, "highest_plasma_frequency_eV": 1.65, "resistivity_times_mean_free_path_along_best_axis_1e-16_ohm_m2": 27.2, "resistivity_times_mean_free_path_along_worst_axis_1e-16_ohm_m2": null, "spin_polarisation_of_current_percent": -100}, "ground_state": {"method": "r²SCAN+U+rVV10", "program": "dft", "energy_above_hull_meV_per_atom": 74, "magnetic_order": "ferromagnetic", "kind_of_order_is_decided_in_this_method": false}, "notes_on_the_results": {"notes": ["The plasma frequency is 1.65 eV along b, 0.27 at 2° from a and 0.09 at 2° from the normal to the ab plane, with a root mean square of 0.97.", "The resistivity times λ is 27.2 × 10⁻¹⁶ Ω m² along b, 917 at 2° from a and 7600 at 2° from the normal to the ab plane, with a harmonic mean of 79.0. A product of over 999 isn't given as a value, since it is only rough, and the k-mesh's noise can make it far too low.", "The mean plasma frequency is 0.00 eV for the majority spin and 0.97 eV for the minority spin, which add in squares. In these sums the two spins have 0.00 and 0.43 states per eV and atom. With one relaxation time, the current's spin polarisation is 100%, in favour of the minority spin.", "A plasma frequency under 0.2 eV may be mostly the k-mesh's noise.", "Its free electrons move almost only along one direction. Such a metal often opens a gap by a Peierls distortion, which needs a larger cell or less symmetry than the relaxation allows.", "The remaining notes are on the crystal's structure and ground state.", "The magnetic order is undecided, since the lowest states are too close to rank with confidence.", "The ground state's Fermi level lies about 0.2 eV above a gap of about 0.5 eV, with 1 electron between them for every 11 atoms, and about 0.3 eV below a gap of about 3.4 eV, with 1 hole between them for every 11 atoms.", "The crystal comes out as a metal with its U, which suits insulators: a U favours moments, and an order of charges or orbitals that would open a gap can be missed."]}, "run_times": {"this_property": ["r²SCAN+U+rVV10 single point with band energies, 5 runs (11 atoms, 336 k-points, spin-polarised): from 34 s (bands at 86 k-points) to 77 s (bands at 320 k-points) on 16 vCPUs (Intel Xeon), summing to 4.6 min.", "BoltzTraP2, band interpolation and Boltzmann transport, 3 runs (11 atoms, 2 bands): from 3 s (86 irreducible k-points) to 4 s (553 irreducible k-points) on 4 vCPUs (Intel Xeon), summing to 10 s.", "Together these used 74 vCPU-minutes."]}}